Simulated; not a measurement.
{"formula": "Rb3Ba2NpSe6", "space_group": "C2/m", "property": "electric field gradients and quadrupole couplings", "method": {"name": "r²SCAN+rVV10", "program": "dft", "known_error": "In our tests on 74 crystals, none a known magnet or with a U, 83 quadrupole couplings lay typically 10% from the measured ones, but small ones can be far off, and in four salts with nearly degenerate d orbitals Fe's Mössbauer splittings were mostly 1.6 to 3 times too large."}, "notes": ["The gradients are for atoms at rest. Vzz is the tensor's principal value of largest size. A coupling is the size of eQVzz/h, for the isotope's tabulated quadrupole moment Q (Stone, IAEA, INDC(NDS)-0833, 2021). A site's number counts its element's sites in the structure's order.", "Spin–orbit coupling is left out, which can move the gradients at and beside Np. In our tests it moved some heavy elements' by next to nothing, and Bi's in Bi₂Se₃ by over half.", "The gradients are those of the magnetic state, whose order, uneven filling of the orbitals or slight distortion can give a site a gradient or an asymmetry that the structure's symmetry forbids. Where it makes a site's atoms differ, the largest is given. An NQR line leaves out the hyperfine field of that order, which would split it.", "The remaining notes are on the crystal's structure and ground state.", "A partly filled 5f shell has several states in r²SCAN, and a calculation can end in one that is up to 0.1 eV per atom above the lowest, with another gap and another ranking of the magnetic orders.", "The ground state's moments on neptunium are the spins alone, without the orbital moments that spin–orbit coupling brings. The real moments on neptunium, and their order, may be quite different, or they may vanish.", "r²SCAN puts the filled 5f levels of neptunium too high and the empty ones too low, so the real gap may be much wider than r²SCAN's.", "r²SCAN+rVV10 can choose the wrong magnetic order, or give one to a crystal that really has none."], "caution": "The crystal's structure or ground state is in some doubt; see the notes after the results.", "values": {"sites": {"Rb1": {"Vzz_1e21_V_per_m2": -6.04, "asymmetry": 0.68, "Vzz_axis": "at 36° to its shortest bond (to Se)", "isotope": "87Rb", "quadrupole_coupling_size_MHz": 19.5, "highest_NQR_line_MHz": 10.5}, "Rb2": {"Vzz_1e21_V_per_m2": -3.77, "asymmetry": 0.19, "Vzz_axis": "at 24° to its shortest bond (to Se)", "isotope": "87Rb", "quadrupole_coupling_size_MHz": 12.2, "highest_NQR_line_MHz": 6.12}, "Ba": {"Vzz_1e21_V_per_m2": 6.05, "asymmetry": 0.07, "isotope": "137Ba", "quadrupole_coupling_size_MHz": 34.5, "highest_NQR_line_MHz": 17.3}, "Np": {"Vzz_1e21_V_per_m2": null}, "Se1": {"Vzz_1e21_V_per_m2": 7.35, "asymmetry": 0.09}, "Se2": {"Vzz_1e21_V_per_m2": 7.22, "asymmetry": 0.19}}}, "structure": {"cell": {"a": 7.907, "b": 13.716, "c": 8.228, "beta": 109.01}, "sites": [["Rb", "2a", 0, 0, 0], ["Rb", "4g", 0, 0.326, 0], ["Ba", "4h", 0, 0.1662, 0.5], ["Np", "2d", 0, 0.5, 0.5], ["Se", "4i", 0.2827, 0, 0.7065], ["Se", "8j", 0.214, 0.3541, 0.7059]], "relaxed_in": "r²SCAN+rVV10", "starting_structure": "a calculated one from the Alexandria database"}, "ground_state": {"method": "r²SCAN+rVV10", "program": "dft", "energy_above_hull_meV_per_atom": 31, "magnetic_order": "antiferromagnetic"}, "notes_on_the_results": {"notes": ["In 10²¹ V/m², Vzz comes out as +2.89 (asymmetry 0.69) at Np. That isn't given as a value, since the f shell may be partly filled, and this calculation can't be relied on for which of its orbitals are filled.", "The remaining notes are on the crystal's structure and ground state.", "In its magnetic order, a distortion strains the crystal by up to 0.4% and shifts atoms by up to 0.01 Å, which is averaged out in the structure that is given."]}, "run_times": {"this_property": ["r²SCAN+rVV10 single point with electric field gradients (24 atoms, 48 k-points, spin-polarised): 3.3 min on 16 vCPUs (Intel Xeon)."]}}